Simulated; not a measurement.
{"stack_from_the_bottom_up": "Ta(110) | Cu(111), with about 50% of the two first planes' atoms exchanged", "subject": "The electrical resistance and the adhesion of a join of two conductors whose first planes are mixed, as at the floor of a via in a chip's wiring.", "series": ["Joins of Ta(110) and Cu(111) (what changes is the share of the two first planes' atoms that have changed places)"], "method": {"structure": "Plane-wave PAW r²SCAN in our DFT code, at 0 K, with a smooth cutoff centred on 450 eV and no spin–orbit coupling. The slab has 120 atoms and 77 Å², with vacuum beyond it and a dipole correction. Its crystals share one plane lattice, at which each bulk was relaxed along the normal. Each lead's outer planes keep that bulk's spacing, and the upper ones move as one block. The rest was relaxed with 10 k-points in the plane and 0.2 eV of Gaussian smearing, without spin.", "search": "The learned potentials PET-MAD-XS and PET-MAD proposed forms, in 360 relaxations and short anneals. Those varied each crystal's translation and twin, and the number of each lead's atoms at its face (by whole formula units), which come from or go to its bulk. 2 of 2 independent searches ended within 0.01 J/m² of PET-MAD's lowest. r²SCAN relaxed 8 forms, and in the lowest 5 pairs of atoms were exchanged at random between the two first planes, of 10 and 14 atoms. That was done three times, and the lowest after relaxation is given. The mixing is imposed, and needn't be stable. The faces, their orientation and the repeat were chosen.", "resistance": "Landauer transmission at zero bias between two semi-infinite perfect crystals, from plane-wave PAW DFT in our DFT code, in r²SCAN, PBEsol, LAK (the meta-GGA of Lebeda, Aschebrock and Kümmel) and PBEsol+SOC (with spin–orbit coupling), all on one structure. The junction's potential comes from a slab of 230 atoms, with about 15 Å or more of each crystal, k-points that span 38 Å or more, a Gaussian smearing of 0.1 eV and no search for lower electronic states. Each crystal's potential comes from a bulk run of its own. The plane waves fade out smoothly around 450 eV in r²SCAN, 360 eV in PBEsol, 570 eV in LAK and 360 eV in PBEsol+SOC. The conductance per area, G, is averaged over the electrons' energies at 300 K, with the atoms at rest, and is summed over 74 inequivalent k-points in r²SCAN, on a fixed mesh of 12×12. With G₁ and G₂ the perfect crystals' ballistic conductances, the specific resistance is 1/G − (1/G₁ + 1/G₂)/2, a formula that takes the arriving electrons' directions to be randomised. 1 fΩ m² is 10⁻¹⁵ Ω m².", "adhesion": "The work of adhesion parts two materials. A bare lead is left with a perfect, pure face, for which any atoms come from or go to its bulk. So it includes the energy of unmixing. Each half keeps the stack's plane lattice, and was shaken and relaxed by r²SCAN, with no search for reconstructions. The energies are single points with 24 k-points and 0.15 eV of smearing, extrapolated to none, each with a search for lower electronic states, which tries other magnetic orders in r²SCAN only. PBEsol and RPBE use r²SCAN's structures, scaled evenly to their own mean volume of the two leads."}, "checks_and_errors": {"resistance": "This method missed its lab check. On sharp joins of 27 pairs of elemental metals, the main method differed from the resistances measured in cold, mostly sputtered multilayers by a factor of 1.8 on average, with 16 too high, and several off by over threefold. A magnet counted by a quarter of the sum of its two spins' resistances. Without the 4 pairs that mix most in those samples the mean factor was 1.6. Where two pairs' measurements differ by over 75%, it ordered them rightly 83% of the time. Through a layer of h-BN it was many orders of magnitude under the one measurement, whose transferred sheet may not have been in clean contact. We found no usable measurement for a conducting liner, a residue or a compound's join. As a second code, SIESTA with TBtrans repeated 88 of our smaller junctions in PBEsol, on the same structures and by the same formula. Of those, 53 had a liner or residue, and 81 were drawn at random. It gave no result on 2 more. It hadn't finished 2 more. Our DFT code's whole resistance differed from SIESTA's by a median 1.9%, and by at most 17%.", "adhesion": "Works of adhesion missed our lab check, on 12 similar pairs, nearly all with Cu. Clean cells at 0 K differed from the measurements, most of which were made hot, by 99% of their size on average (10 too high).", "our_tests_of_these_stacks": "In 12 stacks, longer leads with refined k-points moved the resistance by under 4%, but by 9% through graphene. In eight, denser k-points moved the work by under 1%. The other samples show how much the arrangement matters.", "limits": "Each arrangement is one small periodic patch. A small repeat has no widely spaced misfit dislocations, and fixes the crystals' orientation and strain."}, "layers_in_r²SCAN": {"lower Ta": {"crystal": "bcc", "surface_cells": 10, "principal_strains_in_the_plane_percent": [1.6, -1.3], "strain_along_the_normal_percent": -0.2}, "upper Cu": {"crystal": "fcc", "surface_cells": 14, "principal_strains_in_the_plane_percent": [1.4, -1.5], "strain_along_the_normal_percent": 0.0, "least_angle_between_its_closest_rows_and_those_of_the_crystal_below_deg": 9}, "atoms_added_to_the_lower_and_the_upper_lead's_perfect_face": [0, 0]}, "resistance": {"by_method": {"r²SCAN": {"specific_resistance_fOhm_m2": 1.12, "conductance_per_fOhm_m2": 0.5383, "perfect_crystal's_ballistic_conductance_per_fOhm_m2": {"lower Ta": 1.71, "upper Cu": 1.12}, "percent_of_channels_reflected": {"lower Ta": 68.6, "upper Cu": 51.8}, "percent_that_must_reflect_for_want_of_a_channel_at_the_same_wavevector_of_this_cell": {"lower Ta": 35.0, "upper Cu": 0.0}, "change_in_the_resistance_on_every_other_k_point_percent": 0.8}, "PBEsol": {"specific_resistance_fOhm_m2": 1.07, "conductance_per_fOhm_m2": 0.5542, "perfect_crystal's_ballistic_conductance_per_fOhm_m2": {"lower Ta": 1.76, "upper Cu": 1.12}, "percent_of_channels_reflected": {"lower Ta": 68.6, "upper Cu": 50.3}, "percent_that_must_reflect_for_want_of_a_channel_at_the_same_wavevector_of_this_cell": {"lower Ta": 37.0, "upper Cu": 0.0}, "change_in_the_resistance_on_every_other_k_point_percent": 0.8}, "LAK": {"specific_resistance_fOhm_m2": 1.18, "conductance_per_fOhm_m2": 0.517, "perfect_crystal's_ballistic_conductance_per_fOhm_m2": {"lower Ta": 1.64, "upper Cu": 1.12}, "percent_of_channels_reflected": {"lower Ta": 68.4, "upper Cu": 53.7}, "percent_that_must_reflect_for_want_of_a_channel_at_the_same_wavevector_of_this_cell": {"lower Ta": 32.0, "upper Cu": 0.0}, "change_in_the_resistance_on_every_other_k_point_percent": -0.3}, "PBEsol+SOC": {"specific_resistance_fOhm_m2": 1.08, "conductance_per_fOhm_m2": 0.5507, "perfect_crystal's_ballistic_conductance_per_fOhm_m2": {"lower Ta": 1.75, "upper Cu": 1.12}, "percent_of_channels_reflected": {"lower Ta": 68.6, "upper Cu": 50.6}, "percent_that_must_reflect_for_want_of_a_channel_at_the_same_wavevector_of_this_cell": {"lower Ta": 36.0, "upper Cu": 0.0}, "change_in_the_resistance_on_every_other_k_point_percent": 0.8}}, "range_across_methods_as_percent_of_their_mean": 9.7, "what_it_adds_to_a_via_of_10_by_10_nm_in_r²SCAN_ohm": 11.2, "specific_resistance_if_the_join_scattered_every_electron_at_random_from_r²SCAN's_leads_fOhm_m2": 0.739}, "adhesion": {"lower Ta | upper Cu": {"work_of_adhesion_J_m2": {"r²SCAN": 2.61, "PBEsol": 2.75, "RPBE": 2.02}, "work_functions_of_the_parted_faces_in_r²SCAN_eV": {"lower half": 4.83, "upper half": 4.85}}}, "other_samples": [{"r²SCAN_energy_over_the_given_form_J_m2": 0.097, "r²SCAN_specific_resistance_fOhm_m2": 1.11}, {"r²SCAN_energy_over_the_given_form_J_m2": 0.527, "r²SCAN_specific_resistance_fOhm_m2": 0.998}], "bonds_and_charges_in_r²SCAN": {"lower Ta | upper Cu": {"pairs_of_the_two_materials": {"Ta-Cu": {"shortest_A": 2.43, "within_3.32_A": {"per_nm2": 106.0, "mean_A": 2.83}}}, "atoms_at_the_interface": {"lower Ta": {"Ta": {"atoms": 10, "mean_bader_charge_e": 0.47}}, "upper Cu": {"Cu": {"atoms": 14, "mean_bader_charge_e": -0.38}}}}, "the leads' deeper relaxed planes": {"lower Ta": {"Ta": {"atoms": 20, "mean_bader_charge_e": 0.09}}, "upper Cu": {"Cu": {"atoms": 28, "mean_bader_charge_e": -0.04}}}, "net_bader_charge_e_per_nm2": {"lower Ta": 8.3, "upper Cu": -8.3}}, "structure": {"about": "The relaxed slab. Its first 20 atoms and its next 28 are perfect crystal, which the lower and the upper lead continue.", "cell_A": [[8.6724, 0.0, 0.0], [-2.3668, 8.9219, 0.0], [0.0, 0.0, 34.0]], "atoms_A": [["Ta", 6.465, 1.784, 8.833], ["Ta", -1.183, 4.461, 8.833], ["Ta", -0.159, 7.138, 8.833], ["Ta", 3.232, 0.892, 8.833], ["Ta", 4.257, 3.569, 8.833], ["Ta", 5.281, 6.245, 8.833], ["Ta", 0.0, 0.0, 8.833], ["Ta", 1.024, 2.677, 8.833], ["Ta", 2.049, 5.353, 8.833], ["Ta", 3.073, 8.03, 8.833], ["Ta", -0.592, 2.23, 6.5], ["Ta", 0.433, 4.907, 6.5], ["Ta", 1.457, 7.584, 6.5], ["Ta", 4.848, 1.338, 6.5], ["Ta", 5.873, 4.015, 6.5], ["Ta", -1.775, 6.691, 6.5], ["Ta", 1.616, 0.446, 6.5], ["Ta", 2.641, 3.123, 6.5], ["Ta", 3.665, 5.799, 6.5], ["Ta", 4.689, 8.476, 6.5], ["Cu", -0.436, 7.986, 24.376], ["Cu", 1.76, 6.712, 24.376], ["Cu", 3.957, 5.437, 24.376], ["Cu", 6.153, 4.162, 24.376], ["Cu", -0.322, 2.888, 24.376], ["Cu", 1.874, 1.613, 24.376], ["Cu", 4.071, 0.339, 24.376], ["Cu", 3.9, 7.986, 24.376], ["Cu", 6.097, 6.712, 24.376], ["Cu", -0.379, 5.437, 24.376], ["Cu", 1.817, 4.162, 24.376], ["Cu", 4.014, 2.888, 24.376], ["Cu", 6.21, 1.613, 24.376], ["Cu", 8.407, 0.339, 24.376], ["Cu", -1.904, 8.012, 26.442], ["Cu", 0.292, 6.738, 26.442], ["Cu", 2.489, 5.463, 26.442], ["Cu", 4.685, 4.188, 26.442], ["Cu", 6.882, 2.914, 26.442], ["Cu", 0.406, 1.639, 26.442], ["Cu", 2.602, 0.365, 26.442], ["Cu", 2.432, 8.012, 26.442], ["Cu", 4.629, 6.738, 26.442], ["Cu", 6.825, 5.463, 26.442], ["Cu", 0.349, 4.188, 26.442], ["Cu", 2.546, 2.914, 26.442], ["Cu", 4.742, 1.639, 26.442], ["Cu", 6.939, 0.365, 26.442], ["Ta", 3.652, 7.908, 17.959], ["Ta", -0.225, 7.894, 17.941], ["Ta", 3.683, 5.724, 15.893], ["Ta", 4.708, 8.49, 15.563], ["Ta", 2.046, 1.68, 17.659], ["Ta", 0.521, 4.996, 15.765], ["Ta", 1.528, 7.688, 15.743], ["Ta", 8.41, 0.299, 17.904], ["Ta", 5.925, 6.443, 18.002], ["Ta", -1.62, 6.83, 15.646], ["Ta", 3.184, 0.943, 13.395], ["Ta", 4.29, 3.552, 13.599], ["Ta", 5.286, 6.209, 13.506], ["Ta", 8.639, 0.004, 13.356], ["Ta", 0.98, 2.691, 13.375], ["Ta", 2.083, 5.336, 13.497], ["Ta", 3.042, 8.028, 13.459], ["Ta", 6.472, 1.836, 13.577], ["Ta", -1.109, 4.46, 13.489], ["Ta", -0.106, 7.119, 13.453], ["Ta", 4.863, 1.381, 11.177], ["Ta", 5.892, 4.005, 11.209], ["Ta", 6.886, 6.676, 11.147], ["Ta", 1.596, 0.461, 11.127], ["Ta", 2.668, 3.109, 11.158], ["Ta", 3.676, 5.766, 11.161], ["Ta", 4.652, 8.469, 11.124], ["Ta", 8.047, 2.224, 11.145], ["Ta", 0.455, 4.891, 11.139], ["Ta", 1.466, 7.611, 11.139], ["Cu", 1.597, 0.427, 15.471], ["Cu", 6.151, 4.175, 15.758], ["Cu", -0.486, 5.268, 18.168], ["Cu", 1.818, 4.082, 17.942], ["Cu", 4.208, 3.177, 17.028], ["Cu", 6.372, 1.784, 17.058], ["Cu", 4.594, 1.312, 15.536], ["Cu", 2.383, 3.102, 15.486], ["Cu", 1.74, 6.347, 18.151], ["Cu", 3.889, 5.065, 18.456], ["Cu", 6.108, 3.858, 18.309], ["Cu", -0.311, 2.906, 18.056], ["Cu", -0.287, 2.199, 15.631], ["Cu", 4.321, 0.816, 18.07], ["Cu", 2.375, 7.949, 20.227], ["Cu", 4.63, 6.672, 20.303], ["Cu", 6.872, 5.336, 20.298], ["Cu", 0.44, 4.088, 20.172], ["Cu", 2.678, 2.894, 20.085], ["Cu", 4.86, 1.595, 20.25], ["Cu", 6.969, 0.269, 20.227], ["Cu", -1.844, 7.914, 20.196], ["Cu", 0.308, 6.62, 20.268], ["Cu", 2.498, 5.396, 20.346], ["Cu", 4.798, 4.068, 20.401], ["Cu", 7.019, 2.769, 20.254], ["Cu", 0.524, 1.561, 20.143], ["Cu", 2.683, 0.372, 20.139], ["Cu", 0.986, 7.977, 22.31], ["Cu", 3.195, 6.707, 22.344], ["Cu", 5.414, 5.427, 22.358], ["Cu", -1.034, 4.113, 22.32], ["Cu", 1.157, 2.858, 22.262], ["Cu", 3.338, 1.606, 22.278], ["Cu", 5.524, 0.302, 22.308], ["Cu", 5.365, 7.967, 22.323], ["Cu", -1.132, 6.69, 22.319], ["Cu", 1.059, 5.4, 22.343], ["Cu", 3.274, 4.133, 22.337], ["Cu", 5.511, 2.83, 22.353], ["Cu", 7.706, 1.565, 22.304], ["Cu", 1.206, 0.32, 22.275]]}, "run_times": ["r²SCAN relaxation of a bulk crystal, in our DFT code, 2 runs (1 atoms): 5 s each on 8 vCPUs (AMD EPYC).", "r²SCAN relaxation of the bulk crystals on their common plane lattice, in our DFT code (1 atoms): 79 s on 8 vCPUs (AMD EPYC).", "search for the stack's forms with the learned potentials PET-MAD-XS and PET-MAD, 2 runs (120 atoms): 604 to 685 s each on 16 vCPUs (AMD EPYC).", "r²SCAN relaxation of the stack, in our DFT code, 8 runs (117 to 120 atoms): 20 to 28 s each on one H200.", "r²SCAN single point of a strained bulk crystal, in our DFT code (1 atoms): 71 s on 8 vCPUs (AMD EPYC).", "r²SCAN relaxation of the stack, in our DFT code, 3 runs (120 atoms): 2,833 to 6,150 s each on 16 vCPUs (Intel Xeon, Intel Xeon Platinum 8488C).", "r²SCAN single point, in our DFT code, 3 runs (120 atoms): 1,504 to 3,626 s each on 32 vCPUs (AMD EPYC, Intel Xeon).", "r²SCAN relaxation of one of the parted halves, in our DFT code (50 atoms): 14 s on one H200.", "r²SCAN single point, in our DFT code (50 atoms): 49 s on one H200.", "PBEsol relaxation of a bulk crystal, in our DFT code (1 atoms): 6 s on 16 vCPUs (Intel Xeon).", "PBEsol relaxation of a bulk crystal, in our DFT code (1 atoms): 5 s on 8 vCPUs (AMD EPYC).", "PBEsol single point, in our DFT code (50 atoms): 23 s on one H200.", "RPBE relaxation of a bulk crystal, in our DFT code (1 atoms): 7 s on 16 vCPUs (AMD EPYC).", "RPBE relaxation of a bulk crystal, in our DFT code (1 atoms): 5 s on 8 vCPUs (AMD EPYC).", "RPBE single point, in our DFT code (50 atoms): 34 s on one H200.", "r²SCAN relaxation of one of the parted halves, in our DFT code (70 atoms): 188 s on 16 vCPUs (Intel Xeon).", "r²SCAN single point, in our DFT code (70 atoms): 1,295 s on 16 vCPUs (Intel Xeon).", "PBEsol single point, in our DFT code (70 atoms): 394 s on 16 vCPUs (AMD EPYC).", "RPBE single point, in our DFT code (70 atoms): 599 s on 16 vCPUs (Intel Xeon).", "PBEsol single point, in our DFT code (120 atoms): 617 s on 32 vCPUs (AMD EPYC).", "RPBE single point, in our DFT code (120 atoms): 1,859 s on 32 vCPUs (Intel Xeon).", "r²SCAN transmission in our DFT code, 3 runs (230 atoms): 135 to 147 s each on one H100.", "PBEsol transmission in our DFT code (230 atoms): 111 s on one H100.", "LAK transmission in our DFT code (230 atoms): 192 s on one H100.", "PBEsol+SOC transmission in our DFT code (230 atoms): 697 s on one H100."]}